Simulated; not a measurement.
{"material": "amorphous Sn₅₉Al₂₇In₁₄ oxide", "family": "amorphous oxide semiconductors", "design": {"base": "Sn", "second": "Al", "second_percent": 27, "third": "In", "third_percent": 14, "fourth": null, "fourth_percent": 0}, "nominal_atomic_percent": {"Al": 9.66, "In": 5.01, "O": 64.22, "Sn": 21.11}, "method": "One cell of this glass, which learned potentials quenched from the melt and DFT then relaxed. One cell's values scatter about the glass's. Springs kept the hot anions from pairing. So fast a quench leaves more disorder than a real glass has, and the composition may really crystallise or unmix. VASP then calculated the cells in r²SCAN+rVV10 at one k-point, without spin. A cell counts as relaxed if no force is over 0.15 eV/Å. A learned potential proposes how the ions follow a strain or a field, and directions in which it slides are pinned. That can leave one cell's modulus a fifth too high. The moduli are Voigt's averages, an upper bound. Neighbours are counted within 1.32 times the cation's usual distance to its three nearest anions, and their means are over the cations. The mean bond length averages each kind of bond's median. The formation energy is from the elements' crystals and molecules, whose runs had their own cutoff and k-meshes, with no correction. The electrons' responses are plain r²SCAN's. ε∞ is from our DFT code, by perturbation theory on a 3×3×3 mesh, with the cells as VASP had relaxed them. The ions' part of κ is VASP's, with Born charges from a finite field at one k-point. The spectrum is VASP's, of independent electrons on a 3×3×3 mesh, with the empty bands raised by HSE06's shift. Tauc's line is fitted where α is 30,000 to 200,000 per cm, and no gap is given where it ends well below the cells' lowest transitions. The index is at 633 nm, from our DFT code's ε∞, with that spectrum's dispersion.", "check_against_measurements": {"summary": "Against measurements on dense films and bulk glasses of oxides and oxynitrides, this method's mean error, and its root-mean-square error in a change, were: density 1% low and 5% (45 cases); Young's modulus 18% low and 21% (29 cases); index 1% high and 3% (34 cases); dielectric constant κ 3% low and 37% (76 cases); Tauc gap 13% low and 23% (31 cases, and 1 with no value). Over amorphous materials of all sorts, they were 1% high and 2% for 50 bond lengths, and 1% high and 13% for 53 coordination numbers. No formation energy or thermal conductivity was compared. Those cases had ε∞ from VASP's finite field at one k-point, so the index and κ with our DFT code's ε∞ haven't been compared with measurements.", "properties": {"density": {"bar": "met", "least_change_taken_as_resolved": "12%"}, "Young's modulus": {"bar": "missed, with an error in a change of 21% (23% among films), against a bar of 11% and 64% for predicting no change", "least_change_taken_as_resolved": "26%"}, "refractive index": {"bar": "missed, with an error in a change of 4.1% among films, against a bar of 3.5% and 19% for predicting no change", "least_change_taken_as_resolved": "7%"}, "dielectric constant κ": {"bar": "missed, with an error in a change of 37% (45% among films), against a bar of 15% and 90% for predicting no change", "least_change_taken_as_resolved": "57%"}, "mean bond length": {"bar": "missed, with an error in a change of 2.7% among films, against a bar of 2% and 22% for predicting no change", "least_change_taken_as_resolved": "4%"}, "mean coordination number": {"bar": "missed, with an error in a change of 13% (15% among films), against a bar of 10% and 69% for predicting no change", "least_change_taken_as_resolved": "17%"}}}, "atoms_in_the_cell": {"Al": 9, "In": 5, "O": 63, "Sn": 21}, "density_g_per_cm3": 6.096, "youngs_modulus_gpa": 150.088, "mean_coordination": 5.629, "mean_bond_length_angstrom": 2.026, "formation_energy_ev_per_atom": -2.11, "static_dielectric_constant": 14.437, "refractive_index": 2.045, "bulk_modulus_gpa": 134.35, "shear_modulus_gpa": 57.119, "electronic_dielectric_constant": 4.021, "hse06_gap_between_levels_at_gamma_ev": 2.796, "failures": [], "structure_from_the_learned_potential": {"cubic_cell_side_angstrom": 10.568, "positions_angstrom": {"Al": [[1.117, 5.328, 3.726], [3.392, 4.651, 9.092], [7.74, 5.115, 0.228], [1.346, 2.407, 4.582], [9.266, 2.402, 6.582], [1.502, 9.253, 10.362], [2.407, 10.164, 5.061], [7.848, 5.099, 6.194], [5.093, 8.396, 4.901]], "In": [[0.902, 4.974, 0.675], [3.665, 1.494, 10.068], [3.586, 5.481, 5.609], [6.187, 6.806, 8.031], [9.684, 6.822, 9.079]], "O": [[9.514, 8.826, 6.727], [7.737, 6.154, 9.368], [2.772, 8.528, 9.246], [8.685, 0.69, 6.943], [1.888, 0.421, 0.05], [9.538, 7.158, 4.523], [7.511, 4.677, 4.519], [6.187, 1.392, 9.721], [3.264, 3.528, 0.025], [2.407, 8.287, 1.042], [6.25, 3.996, 10.342], [6.476, 7.221, 4.357], [7.153, 0.291, 1.321], [2.973, 10.185, 3.266], [0.054, 8.735, 9.411], [1.723, 2.034, 2.941], [8.321, 10.07, 4.34], [5.525, 1.28, 4.299], [9.629, 6.011, 0.595], [7.819, 6.774, 6.719], [4.254, 3.055, 8.435], [7.737, 2.379, 5.299], [10.509, 4.74, 9.086], [7.871, 9.135, 9.333], [2.125, 4.703, 2.399], [9.418, 1.565, 2.391], [4.539, 10.478, 0.602], [8.162, 8.262, 2.182], [4.068, 9.759, 5.632], [4.542, 6.037, 1.37], [4.613, 5.97, 9.066], [9.688, 0.867, 9.816], [8.555, 3.459, 0.397], [4.368, 3.462, 5.676], [2.608, 4.784, 7.463], [8.287, 2.915, 8.154], [1.038, 9.169, 4.329], [1.825, 6.572, 4.89], [2.33, 5.84, 10.064], [4.515, 7.27, 6.401], [4.844, 2.259, 1.755], [2.359, 1.324, 5.561], [5.889, 1.528, 7.009], [6.471, 9.226, 6.042], [1.848, 9.237, 6.655], [0.304, 6.544, 7.302], [0.267, 2.56, 7.606], [5.622, 8.084, 0.553], [5.353, 8.758, 8.601], [1.501, 4.114, 5.071], [3.499, 0.488, 8.154], [4.721, 4.679, 3.575], [0.056, 9.883, 1.62], [3.979, 7.476, 3.658], [7.364, 5.833, 1.856], [0.642, 2.915, 0.372], [10.212, 2.173, 4.962], [0.736, 6.795, 2.577], [6.412, 4.642, 7.146], [10.032, 4.715, 3.142], [5.695, 9.277, 3.258], [9.407, 4.296, 6.274], [7.164, 2.947, 2.73]], "Sn": [[8.924, 3.142, 3.703], [4.737, 0.312, 2.615], [0.697, 1.245, 1.473], [9.838, 2.819, 9.458], [3.8, 7.23, 10.447], [6.329, 3.081, 8.412], [9.232, 6.602, 2.512], [9.35, 10.05, 8.422], [7.029, 0.526, 5.653], [3.936, 4.17, 1.81], [2.203, 8.176, 2.995], [0.663, 4.551, 7.129], [6.226, 9.814, 10.177], [8.764, 10.155, 2.375], [8.043, 8.205, 5.32], [3.67, 9.066, 7.543], [5.935, 7.273, 2.398], [0.544, 7.898, 5.876], [6.885, 2.316, 0.865], [5.957, 3.341, 4.38], [3.913, 1.858, 6.763]]}}, "structure_relaxed_by_dft": {"cubic_cell_side_angstrom": 10.555, "positions_angstrom": {"Al": [[1.122, 5.306, 3.721], [3.392, 4.659, 9.073], [7.73, 5.108, 0.232], [1.339, 2.394, 4.569], [9.253, 2.389, 6.574], [1.495, 9.239, 10.356], [2.394, 10.154, 5.055], [7.846, 5.093, 6.185], [5.081, 8.398, 4.9]], "In": [[0.91, 4.961, 0.669], [3.648, 1.494, 10.05], [3.599, 5.499, 5.603], [6.188, 6.825, 8.028], [9.67, 6.812, 9.068]], "O": [[9.504, 8.823, 6.714], [7.724, 6.139, 9.354], [2.76, 8.522, 9.232], [8.655, 0.688, 6.949], [1.885, 0.417, 0.043], [9.522, 7.145, 4.512], [7.525, 4.679, 4.504], [6.184, 1.388, 9.707], [3.271, 3.53, 0.019], [2.411, 8.28, 1.039], [6.236, 3.994, 10.344], [6.458, 7.215, 4.361], [7.16, 0.278, 1.315], [2.958, 10.173, 3.263], [0.051, 8.721, 9.405], [1.734, 2.023, 2.931], [8.305, 10.059, 4.331], [5.52, 1.287, 4.29], [9.608, 5.991, 0.593], [7.819, 6.765, 6.718], [4.244, 3.065, 8.411], [7.732, 2.374, 5.299], [10.502, 4.731, 9.072], [7.861, 9.12, 9.314], [2.136, 4.69, 2.398], [9.412, 1.552, 2.383], [4.527, 10.472, 0.606], [8.16, 8.243, 2.178], [4.065, 9.772, 5.629], [4.523, 6.048, 1.375], [4.623, 5.967, 9.059], [9.669, 0.86, 9.818], [8.544, 3.449, 0.394], [4.338, 3.46, 5.637], [2.608, 4.787, 7.446], [8.276, 2.915, 8.146], [1.024, 9.158, 4.323], [1.81, 6.543, 4.897], [2.332, 5.842, 10.049], [4.508, 7.283, 6.41], [4.843, 2.262, 1.763], [2.342, 1.323, 5.558], [5.873, 1.527, 7.003], [6.456, 9.213, 6.042], [1.846, 9.216, 6.639], [0.293, 6.533, 7.293], [0.269, 2.543, 7.598], [5.626, 8.082, 0.557], [5.342, 8.771, 8.598], [1.482, 4.093, 5.065], [3.473, 0.499, 8.14], [4.755, 4.706, 3.557], [0.077, 9.847, 1.625], [3.952, 7.472, 3.684], [7.348, 5.819, 1.86], [0.648, 2.903, 0.368], [10.197, 2.146, 4.953], [0.734, 6.778, 2.573], [6.398, 4.632, 7.117], [10.029, 4.695, 3.127], [5.683, 9.266, 3.255], [9.4, 4.28, 6.261], [7.16, 2.935, 2.729]], "Sn": [[8.919, 3.126, 3.698], [4.723, 0.315, 2.617], [0.7, 1.234, 1.467], [9.829, 2.813, 9.446], [3.804, 7.234, 10.428], [6.319, 3.086, 8.408], [9.217, 6.575, 2.511], [9.344, 10.037, 8.411], [7.009, 0.526, 5.644], [3.948, 4.172, 1.804], [2.187, 8.167, 2.985], [0.665, 4.546, 7.112], [6.222, 9.81, 10.171], [8.768, 10.13, 2.372], [8.032, 8.196, 5.316], [3.659, 9.065, 7.536], [5.926, 7.259, 2.402], [0.537, 7.88, 5.865], [6.879, 2.307, 0.867], [5.962, 3.352, 4.379], [3.906, 1.863, 6.747]]}}, "run_times": ["r²SCAN response to a field in our DFT code, 4 runs (98 to 103 atoms): 25 to 35 s each on one H100."]}